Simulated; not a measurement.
{"formula": "C13H12Br2N2OZn", "space_group": "P-1", "property": "spin–orbit splittings at the band edges", "method": {"name": "r²SCAN with spin–orbit coupling", "program": "dft", "known_error": "In our tests on 11 semiconductors with no atom heavier than tellurium, r²SCAN's split-off energies were typically 5% under the measured ones (in Carrier and Wei, arXiv:cond-mat/0403409), while its gaps are usually too narrow, and its spin splittings have had only one test against measurement (Sakano et al., arXiv:1205.3005)."}, "notes": ["The bands, and so the gap, were made self-consistent with spin–orbit coupling, with no atom moved.", "The crystal has an inversion, which with time reversal keeps every level twofold, so no band's spins are split.", "Coordinates of k are in the reciprocal axes of the conventional cell.", "The remaining notes are on the crystal's structure and ground state.", "In a crystal of molecules, the gap in r²SCAN+rVV10 was typically 35 to 45% narrower than by G₀W₀ in our tests."], "structure": {"cell": {"a": 7.12, "b": 8.022, "c": 12.641, "alpha": 85.46, "beta": 81.95, "gamma": 83.39}, "sites": [["N", "2i", 0.0455, 0.1676, 0.2326], ["N", "2i", 0.1752, 0.273, 0.4289], ["H", "2i", -0.0123, 0.1949, 0.0774], ["H", "2i", 0.028, 0.4742, 0.8835], ["H", "2i", 0.1021, 0.401, 0.6787], ["H", "2i", 0.1679, 0.9146, 0.6625], ["H", "2i", 0.1851, 0.9053, 0.8314], ["H", "2i", 0.1877, 0.1928, 0.8398], ["H", "2i", 0.212, 0.7147, 0.3236], ["H", "2i", 0.2682, 0.8349, 0.4905], ["H", "2i", 0.3181, 0.4899, 0.0517], ["H", "2i", 0.3427, 0.3835, 0.5179], ["H", "2i", 0.3418, 0.0189, 0.069], ["H", "2i", 0.5026, 0.7375, 0.0273], ["Zn", "2i", 0.387, 0.2393, 0.3051], ["C", "2i", 0.0059, 0.2141, 0.4254], ["C", "2i", 0.0332, 0.899, 0.8561], ["C", "2i", 0.0365, 0.2083, 0.8696], ["C", "2i", 0.04, 0.8508, 0.67], ["C", "2i", 0.0537, 0.6334, 0.1059], ["C", "2i", 0.0697, 0.3462, 0.6088], ["C", "2i", 0.0668, 0.931, 0.1173], ["C", "2i", 0.103, 0.7175, 0.3929], ["C", "2i", 0.1351, 0.7843, 0.4858], ["C", "2i", 0.2051, 0.3375, 0.5186], ["C", "2i", 0.2477, 0.6136, 0.0688], ["C", "2i", 0.2611, 0.9109, 0.0788], ["C", "2i", 0.351, 0.7526, 0.0553], ["O", "2i", 0.1979, 0.2438, 0.2017], ["Br", "2i", 0.4175, 0.545, 0.7287], ["Br", "2i", 0.4775, 0.0431, 0.6802]], "relaxed_in": "r²SCAN+rVV10", "starting_structure": "a measured one from the Crystallography Open Database"}, "values": {"r²SCAN_gap_without_the_coupling_eV": 2.51, "r²SCAN_gap_with_the_coupling_eV": 2.5, "valence_top_at": "zone-boundary point k = (0.5, 0.5, 0)", "conduction_bottom_at": "zone-boundary point k = (0.5, 0.5, 0.5)", "valence_spin_splitting_meV": 0, "valence_spin_splitting_coefficient_α_eV_Å": 0, "conduction_spin_splitting_meV": 0, "conduction_spin_splitting_coefficient_α_eV_Å": 0}, "ground_state": {"method": "r²SCAN+rVV10", "program": "dft", "energy_above_hull_meV_per_atom": 255, "magnetic_order": "none"}, "notes_on_the_results": {"notes": ["Without the coupling, neither edge is a threefold level that lies clear of the other bands, so no split-off energy is given.", "The remaining notes are on the crystal's structure and ground state.", "Its volume ends 5% smaller than in the measured structure from which it began. The calculation leaves out thermal and zero-point expansion."]}, "run_times": {"this_property": ["r²SCAN single point, 2 runs (62 atoms): 12 s (18 k-points) and 33 s (72 k-points) on 16 vCPUs (Intel Xeon).", "r²SCAN single point with band energies, 2 runs (62 atoms, 18 k-points): 13 s (bands at 45 k-points) and 19 s (bands at 87 k-points) on 16 vCPUs (AMD EPYC).", "r²SCAN+SOC single point with band energies (62 atoms, 18 k-points, with a search for the band edges over many further k-points): 66 s on 16 vCPUs (Intel Xeon).", "Together these used 38 vCPU-minutes."]}}